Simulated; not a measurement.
{"formula": "RaCo3V2O8(OH)2", "space_group": "R-3m", "property": "effective masses", "method": {"name": "r²SCAN+U without spin–orbit coupling or phonons, as the bare bands' conductivity masses, averaged over each edge's carriers at 300 K", "program": "The DFT code and BoltzTraP2 26.3.1", "known_error": "We have no test on magnets or on bands as narrow as its electrons', whose masses depend strongly on the functional and the U, and whose real carriers often hop as small polarons."}, "notes": ["A carrier's mass is the harmonic mean over directions.", "The distance to the next band is the least at one k-point, among the states within 0.1 eV of the edge.", "The masses are averaged over magnetic domains.", "A density-of-states mass is that of one band with both spins which would hold as many carriers.", "The moments are held in their order, which a real crystal may have lost at 300 K. Another order, even of nearly the same energy, can halve or double a heavy mass.", "These masses can depend strongly on the U, and with the same U two codes differed by a quarter in one of our tests. Real carriers in such a crystal may hop as small polarons, which are left out.", "Coordinates of k are in the reciprocal axes of the conventional cell.", "The remaining notes are on the crystal's structure and ground state.", "Nearly all the compounds of Ra from which the hull is built are copies of like elements' compounds, so a missing competing phase is likelier than usual.", "In our tests on oxides, the gap in r²SCAN with a U missed measured ones by 0.5 eV on average, and was about as often too wide as too narrow.", "r²SCAN+U can choose the wrong magnetic order, or give one to a crystal that really has none."], "caution": "The crystal's structure or ground state is in some doubt; see the notes after the results.", "structure": {"cell": {"a": 5.927, "c": 21.297}, "sites": [["Ra", "3a", 0, 0, 0], ["Co", "9d", 0.5, 0, 0.5], ["V", "6c", 0, 0, 0.415], ["O", "6c", 0, 0, 0.213], ["O", "6c", 0, 0, 0.3366], ["O", "18h", 0.1612, 0.8388, 0.5595], ["H", "6c", 0, 0, 0.2594]], "relaxed_in": "r²SCAN+U (U = 2.3 eV on Co and 1 eV on V)", "starting_structure": "a guess, made by putting other elements into another crystal's structure, with its cell estimated from like compounds, by learned potentials and a fit to DFT's volumes"}, "values": {"electron_mass_mₑ": 4.4, "electron_masses_by_direction_mₑ": {"in the ab plane": 3.6, "along c": 8.9}, "electron_density_of_states_mass_mₑ": 3.2, "effective_density_of_conduction_states_at_300_K_per_cm3": 1.4e+20, "conduction_bottom_at": "Γ", "distance_to_the_next_conduction_band_of_its_spin_eV": 0.0, "distance_to_the_conduction_bottom_of_the_other_spin_eV": 0.09, "hole_mass_mₑ": 2.0, "hole_masses_by_direction_mₑ": {"in the ab plane": 1.3, "along c": 46}, "hole_density_of_states_mass_mₑ": 2.1, "effective_density_of_valence_states_at_300_K_per_cm3": 7.4e+19, "valence_top_at": "zone-boundary point k = (0, 0, 1.5)", "distance_to_the_next_valence_band_of_its_spin_eV": 0.18, "distance_to_the_valence_top_of_the_other_spin_eV": 0.24}, "ground_state": {"method": "r²SCAN+U", "program": "dft", "energy_above_hull_meV_per_atom": 0, "magnetic_order": "ferrimagnetic", "kind_of_order_is_decided_in_this_method": false}, "notes_on_the_results": {"notes": ["The remaining notes are on the crystal's structure and ground state.", "The magnetic order is undecided, since most of the net moment is that of Co spins, alone or in chains or layers, on which the other spins' couplings largely cancel, and no order was obtained that differs only in that these alternate."]}, "run_times": {"this_property": ["r²SCAN+U single point with band energies, 5 runs (18 atoms, 200 k-points, spin-polarised): from 53 s (bands at 255 k-points) to 3.1 min (bands at 320 k-points) on 16 vCPUs, summing to 11 min.", "BoltzTraP2, band interpolation and Boltzmann transport (18 atoms, 13 bands, 584 irreducible k-points): 10 s on 4 vCPUs (Intel Xeon).", "Together these used 2.9 vCPU-hours."]}}